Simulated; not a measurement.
{"formula": "Ca2Cu7Al3", "space_group": "P2/m", "property": "orbital make-up of the electronic states", "method": {"name": "r²SCAN, with Löwdin's projections of the states", "program": "our DFT code", "known_error": "In our tests on 61 crystals, our DFT code and VASP agreed within 0.05 eV on a centre and 1 point on a share nine times in ten, but another choice of orbitals often changes a share by 10 to 60% of itself, and typically moves a centre by 0.1 eV, or by 0.3 for an early metal's d and 0.7 for a metal's p."}, "notes": ["Our DFT code projects the states on free atoms' orbitals, made orthogonal by Löwdin's method, and our own script averages over energy, so counts and shares are approximate.", "A shell's centre is the mean energy of the middle 80% of its filled states, over all its element's atoms, and its marks are the means around their 10% and 90% points. Its count includes its share of the bonds, so a formally empty shell has one too.", "Energies are from the Fermi level, and states are counted down to −12 eV, or −17 for Al 3p. A shell may have gaps between its marks, so its centre is a mean and needn't be a level. Weight in a distant band can pull a mark far out, and the centre too.", "Densities of states are of both spins, and are converged to about 5%, except beside narrow peaks and in dips. Those at the Fermi level are averaged over about 0.1 eV, so beside a steep edge they take in its tail.", "The rest of the states lies in shells that aren't named, such as most elements' outer s, or in no orbital, as between the atoms. Most metals' empty p shells aren't projected on, so their neighbours' counts and shares take in part of that weight.", "The empty d shell of Ca is projected on for the shares, and not for the counts.", "The d shell of Ca is wide enough to take in part of the neighbours' states, so its weight at the Fermi level can be too high."], "structure": {"cell": {"a": 5.184, "b": 4.083, "c": 8.908, "beta": 90.77}, "sites": [["Ca", "2m", 0.2506, 0, 0.2458], ["Cu", "1b", 0, 0.5, 0], ["Cu", "1e", 0.5, 0.5, 0], ["Cu", "1f", 0, 0.5, 0.5], ["Cu", "2m", 0.2487, 0, 0.5846], ["Cu", "2m", 0.2495, 0, 0.917], ["Al", "1h", 0.5, 0.5, 0.5], ["Al", "2n", 0.2395, 0.5, 0.7554]], "relaxed_in": "r²SCAN", "starting_structure": "a calculated one from the Open Quantum Materials Database"}, "values": {"filled_shells": {"Cu 3d": {"electrons_per_atom": 9.8, "centre_eV": -3.25, "lower_mark_eV": -4.2, "upper_mark_eV": -2.3}, "Al 3p": {"electrons_per_atom": 2.9, "centre_eV": -3.04, "lower_mark_eV": -6.5, "upper_mark_eV": -0.4}}, "states_at_the_fermi_level_per_eV_per_atom": 0.45, "mean_states_per_eV_per_atom_in_ranges_from_the_fermi_level": {"−1.5 to 0 eV": 0.41, "−0.3 to 0 eV": 0.46, "0 to 0.3 eV": 0.39, "0 to 1.5 eV": 0.34}, "shares_at_the_fermi_level_percent": {"Al 3p": 36, "Ca 3d": 18, "Cu 3d": 15, "the rest": 31}, "states_at_the_fermi_level_per_eV_per_atom_of_its_element": {"Ca 3d": 0.47, "Cu 3d": 0.11, "Al 3p": 0.65}}, "ground_state": {"method": "r²SCAN", "program": "our DFT code", "energy_above_hull_meV_per_atom": 5, "magnetic_order": "none"}, "notes_on_the_results": {"notes": ["Within 1.5 eV of the Fermi level the density of states, per eV and atom and averaged over about 0.1 eV, is highest (0.47) at −0.15 eV. Within 1.5 eV of the Fermi level it is lowest (0.25) at the upper end of that range."]}, "run_times": {"this_property": ["Our DFT code, r²SCAN single point with density of states, 2 runs (12 atoms, 252 k-points, 1,664-point k-mesh for the density of states): 40 to 43 s each on 16 vCPUs (AMD EPYC).", "Of these, the runs added for the analysis of the shells (methods run: r²SCAN) used 11 vCPU-minutes.", "Of these, the runs added for the analysis of the Fermi level (methods run: r²SCAN) used 11 vCPU-minutes.", "A calculation may also rest on runs that weren't added for it."]}}